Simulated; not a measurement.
{"formula": "C10H16Br3HgN", "space_group": "P-1", "property": "electric field gradients and quadrupole couplings", "method": {"name": "r²SCAN+rVV10", "program": "dft", "known_error": "These runs use's own PAW data, which differ from the ground state's."}, "notes": ["The gradients are for atoms at rest. Vzz is the tensor's principal value of largest size. A coupling is the size of eQVzz/h, for the isotope's tabulated quadrupole moment Q (Stone, IAEA, INDC(NDS)-0833, 2021). A site's number counts its element's sites in the structure's order.", "Spin–orbit coupling is left out, which can move the gradients at and beside Hg. In our tests it moved some heavy elements' by next to nothing, and Bi's in Bi₂Se₃ by over half.", "We haven't compared a gradient at Hg with measurement, so the known error doesn't cover it.", "Our tests had no ²H, and no ¹⁴N in a molecule. Where water or a CH₃, NH₃ or NH₄ group turns, a measured coupling is an average, and can be far smaller.", "The remaining notes are on the crystal's structure and ground state.", "In a crystal of molecules, the gap in r²SCAN+rVV10 was typically 35 to 45% narrower than by G₀W₀ in our tests."], "caution": "Some of these results are doubtful; see the notes after them.", "structure": {"cell": {"a": 8.916, "b": 9.647, "c": 9.867, "alpha": 79.72, "beta": 71.14, "gamma": 61.92}, "sites": [["N", "2i", 0.1726, 0.1784, 0.1823], ["H", "2i", 0.0272, 0.4118, 0.2525], ["H", "2i", 0.0733, 0.1931, 0.4063], ["H", "2i", 0.0823, 0.651, 0.8292], ["H", "2i", 0.0963, 0.3909, 0.0627], ["H", "2i", 0.0743, 0.0948, 0.0628], ["H", "2i", 0.1332, 0.8374, 0.267], ["H", "2i", 0.1064, 0.2309, 0.716], ["H", "2i", 0.2238, 0.0007, 0.3424], ["H", "2i", 0.2561, 0.1359, 0.963], ["H", "2i", 0.2488, 0.7053, 0.574], ["H", "2i", 0.2917, 0.9639, 0.0783], ["H", "2i", 0.3265, 0.2344, 0.2663], ["H", "2i", 0.3881, 0.2296, 0.0752], ["H", "2i", 0.4184, 0.0365, 0.6275], ["H", "2i", 0.4404, 0.0496, 0.18], ["H", "2i", 0.489, 0.7744, 0.5535], ["Hg", "2i", 0.4557, 0.5233, 0.2074], ["C", "2i", 0.0035, 0.0759, 0.6978], ["C", "2i", 0.0429, 0.3455, 0.1663], ["C", "2i", 0.0414, 0.9276, 0.6602], ["C", "2i", 0.1083, 0.1083, 0.3282], ["C", "2i", 0.1381, 0.1147, 0.6878], ["C", "2i", 0.2005, 0.0859, 0.0627], ["C", "2i", 0.2176, 0.8191, 0.6083], ["C", "2i", 0.3133, 0.0053, 0.6374], ["C", "2i", 0.3454, 0.1726, 0.1755], ["C", "2i", 0.3529, 0.8584, 0.5965], ["Br", "2i", 0.2068, 0.5006, 0.4109], ["Br", "2i", 0.2901, 0.6905, 0.9791], ["Br", "2i", 0.4103, 0.2968, 0.7688]], "relaxed_in": "r²SCAN+rVV10", "starting_structure": "a measured one from the Crystallography Open Database"}, "values": {"sites": {"N": {"Vzz_1e21_V_per_m2": 0.113, "asymmetry": 0.1, "isotope": "14N", "quadrupole_coupling_size_MHz": 0.056, "highest_NQR_line_MHz": 0.043}, "H1": {"Vzz_1e21_V_per_m2": 2.57, "asymmetry": 0.09, "isotope": "2H", "quadrupole_coupling_size_MHz": 0.177, "highest_NQR_line_MHz": 0.137}, "H2": {"Vzz_1e21_V_per_m2": 2.51, "asymmetry": 0.07, "isotope": "2H", "quadrupole_coupling_size_MHz": 0.174, "highest_NQR_line_MHz": 0.133}, "H3": {"Vzz_1e21_V_per_m2": 2.6, "asymmetry": 0.08, "isotope": "2H", "quadrupole_coupling_size_MHz": 0.18, "highest_NQR_line_MHz": 0.139}, "H4": {"Vzz_1e21_V_per_m2": 2.6, "asymmetry": 0.09, "isotope": "2H", "quadrupole_coupling_size_MHz": 0.179, "highest_NQR_line_MHz": 0.139}, "H5": {"Vzz_1e21_V_per_m2": 2.61, "asymmetry": 0.09, "isotope": "2H", "quadrupole_coupling_size_MHz": 0.181, "highest_NQR_line_MHz": 0.139}, "H6": {"Vzz_1e21_V_per_m2": 2.76, "asymmetry": 0.07, "isotope": "2H", "quadrupole_coupling_size_MHz": 0.191, "highest_NQR_line_MHz": 0.146}, "H7": {"Vzz_1e21_V_per_m2": 2.75, "asymmetry": 0.06, "isotope": "2H", "quadrupole_coupling_size_MHz": 0.19, "highest_NQR_line_MHz": 0.145}, "H8": {"Vzz_1e21_V_per_m2": 2.49, "asymmetry": 0.07, "isotope": "2H", "quadrupole_coupling_size_MHz": 0.172, "highest_NQR_line_MHz": 0.132}, "H9": {"Vzz_1e21_V_per_m2": 2.55, "asymmetry": 0.08, "isotope": "2H", "quadrupole_coupling_size_MHz": 0.177, "highest_NQR_line_MHz": 0.136}, "H10": {"Vzz_1e21_V_per_m2": 2.66, "asymmetry": 0.07, "isotope": "2H", "quadrupole_coupling_size_MHz": 0.184, "highest_NQR_line_MHz": 0.141}, "H11": {"Vzz_1e21_V_per_m2": 2.59, "asymmetry": 0.08, "isotope": "2H", "quadrupole_coupling_size_MHz": 0.179, "highest_NQR_line_MHz": 0.138}, "H12": {"Vzz_1e21_V_per_m2": 2.54, "asymmetry": 0.09, "isotope": "2H", "quadrupole_coupling_size_MHz": 0.176, "highest_NQR_line_MHz": 0.136}, "H13": {"Vzz_1e21_V_per_m2": 2.55, "asymmetry": 0.08, "isotope": "2H", "quadrupole_coupling_size_MHz": 0.176, "highest_NQR_line_MHz": 0.136}, "H14": {"Vzz_1e21_V_per_m2": 2.75, "asymmetry": 0.05, "isotope": "2H", "quadrupole_coupling_size_MHz": 0.19, "highest_NQR_line_MHz": 0.145}, "H15": {"Vzz_1e21_V_per_m2": 2.59, "asymmetry": 0.08, "isotope": "2H", "quadrupole_coupling_size_MHz": 0.179, "highest_NQR_line_MHz": 0.138}, "H16": {"Vzz_1e21_V_per_m2": 2.68, "asymmetry": 0.07, "isotope": "2H", "quadrupole_coupling_size_MHz": 0.185, "highest_NQR_line_MHz": 0.142}, "Hg": {"Vzz_1e21_V_per_m2": 30.4, "asymmetry": 0.6, "Vzz_axis": "at 85° to its shortest bond (to Br)", "isotope": "201Hg", "quadrupole_coupling_size_MHz": 284, "highest_NQR_line_MHz": 150}, "C1": {"Vzz_1e21_V_per_m2": 3.23, "asymmetry": 0.19}, "C2": {"Vzz_1e21_V_per_m2": 4.15, "asymmetry": 0.07}, "C3": {"Vzz_1e21_V_per_m2": 2.36, "asymmetry": 0.74}, "C4": {"Vzz_1e21_V_per_m2": 4.16, "asymmetry": 0.25}, "C5": {"Vzz_1e21_V_per_m2": 3.44, "asymmetry": 0.07}, "C6": {"Vzz_1e21_V_per_m2": 4.13, "asymmetry": 0.06}, "C7": {"Vzz_1e21_V_per_m2": 3.29, "asymmetry": 0.14}, "C8": {"Vzz_1e21_V_per_m2": 3.4, "asymmetry": 0.12}, "C9": {"Vzz_1e21_V_per_m2": 4.16, "asymmetry": 0.04}, "C10": {"Vzz_1e21_V_per_m2": 3.48, "asymmetry": 0.03}, "Br1": {"Vzz_1e21_V_per_m2": 43.6, "asymmetry": 0.04, "isotope": "79Br", "quadrupole_coupling_size_MHz": 325, "highest_NQR_line_MHz": 163}, "Br2": {"Vzz_1e21_V_per_m2": 23.5, "asymmetry": 0.9, "isotope": "79Br", "quadrupole_coupling_size_MHz": 176, "highest_NQR_line_MHz": 98.9}, "Br3": {"Vzz_1e21_V_per_m2": 33.1, "asymmetry": 0.1, "isotope": "79Br", "quadrupole_coupling_size_MHz": 247, "highest_NQR_line_MHz": 124}}}, "ground_state": {"method": "r²SCAN+rVV10", "program": "dft", "energy_above_hull_meV_per_atom": 112, "magnetic_order": "none"}, "notes_on_the_results": {"notes": ["Where the asymmetry is near 1, Vzz's sign and axis say little."]}, "run_times": {"this_property": ["r²SCAN+rVV10 single point with electric field gradients (62 atoms, 72 k-points): 2.2 min on 4 vCPUs (Intel Xeon)."]}}